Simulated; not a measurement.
{"formula": "BaCa2YPt", "space_group": "P4/mmm", "property": "electric field gradients and quadrupole couplings", "method": {"name": "r²SCAN", "program": "dft", "known_error": "These runs use the DFT code's usual PAW data, as the ground state did."}, "notes": ["The gradients are for atoms at rest. Vzz is the tensor's principal value of largest size. A coupling is the size of eQVzz/h, for the isotope's tabulated quadrupole moment Q (Stone, IAEA, INDC(NDS)-0833, 2021).", "Spin–orbit coupling is left out, which can move the gradients at and beside Pt. In our tests it moved some heavy elements' by next to nothing, and Bi's in Bi₂Se₃ by over half.", "We haven't compared a gradient at Pt with measurement, so the known error doesn't cover it.", "The gradients are those of the magnetic state, whose order, uneven filling of the orbitals or slight distortion can give a site a gradient or an asymmetry that the structure's symmetry forbids. Where it makes a site's atoms differ, the largest is given. An NQR line leaves out the hyperfine field of that order, which would split it."], "caution": "Some of these results are doubtful; see the notes after them.", "structure": {"cell": {"a": 5.826, "c": 5.47}, "sites": [["Ba", "1a", 0, 0, 0], ["Ca", "2e", 0, 0.5, 0.5], ["Y", "1c", 0.5, 0.5, 0], ["Pt", "1d", 0.5, 0.5, 0.5]], "relaxed_in": "r²SCAN", "starting_structure": "a calculated one from the Alexandria database"}, "values": {"sites": {"Ba": {"Vzz_1e21_V_per_m2": 3.19, "asymmetry": 0.0, "isotope": "137Ba", "quadrupole_coupling_size_MHz": 18.2, "highest_NQR_line_MHz": 9.11}, "Ca": {"Vzz_1e21_V_per_m2": -6.11, "asymmetry": 0.09, "isotope": "43Ca", "quadrupole_coupling_size_MHz": 6.03, "highest_NQR_line_MHz": 1.29}, "Y": {"Vzz_1e21_V_per_m2": -9.95, "asymmetry": 0.0}, "Pt": {"Vzz_1e21_V_per_m2": 33.8, "asymmetry": 0.0, "Vzz_axis": "along c (towards a neighbouring Y)"}}}, "ground_state": {"method": "r²SCAN", "program": "dft", "energy_above_hull_meV_per_atom": null, "magnetic_order": "ferromagnetic"}, "notes_on_the_results": {"notes": ["The gradient at Pt is what is left of large parts that cancel.", "At Ba, Ca and Y, a coarser mesh of k-points may change the gradient by up to a quarter, or by 0.04 × 10²¹ V/m² where it is small.", "The remaining notes are on the crystal's structure and ground state.", "DFT often gives a metal weak moments that the real one lacks, so this one's may not be real.", "We don't give the energy above the hull, which is in doubt."]}, "run_times": {"this_property": ["r²SCAN single point with electric field gradients (5 atoms, 2,178 k-points, spin-polarised): 7.7 min on 4 vCPUs (Intel Xeon).", "r²SCAN single point with electric field gradients on a coarser k-mesh as a check (5 atoms, 1,008 k-points, spin-polarised): 93 s on 4 vCPUs (Intel Xeon).", "Together these used 37 vCPU-minutes."]}}